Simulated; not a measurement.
{"step": "NiCp(NO)* + H* → Ni(NO)* + CpH*", "covered_by": "H*, 10 in the cell, or 10.7 a nm²", "abbreviations": {"CpH": "cyclopentadiene, C5H6", "Cp": "cyclopentadienyl, C5H5"}, "face": "NiAl(110)", "about": "Part of a network of reactions for the thermal atomic layer deposition of NiAl on itself. The slab was cut from the crystal at rev-vdW-DF2's lattice (a = 2.881 Å), and is 6.2 Å thick, with its lowest 50% of atoms held and Al and Ni outermost. In rev-vdW-DF2 it had the lowest surface energy of 8 endings of 5 low-index faces that aren't polar, each in its smallest cell, at chemical potentials midway between those of the film's equilibria with its two neighbouring solids. In rev-vdW-DF2's tests of this slab with Cl, CO and an adatom, a finer k-mesh than the energies' moved an energy of adsorption by up to 0.02 eV (1.2%), a wider cell (where the site was the same) by 0.01 eV (1.1%), and more held layers by 0.04 eV (2.9%), where the percentages are of those energies' mean size.", "method": "Plane-wave PAW DFT in our DFT code. rev-vdW-DF2 made the structures and vibrations, from starts that learned potentials proposed, and r²SCAN+rVV10, optB88-vdW and RPBE are single points on those structures. optB88-vdW is close kin to rev-vdW-DF2, so their agreement shows little. RPBE has no dispersion, so it binds large fragments too weakly, to the slab and to each other. A star marks what is adsorbed. Energies are electronic, with no zero-point energy unless they say so. PET-MAD ran with D3 dispersion. The slab is Al32Ni32, with its lowest 32 atoms held, in a cell of 0.94 nm² by 25 Å, with a dipole correction. Its k-mesh is 2×2 shifted for structures and 3×3 for energies, which are extrapolated from a Gaussian smearing of 0.2 eV. Each energy had a search for lower electronic states. rev-vdW-DF2's also tested for a magnet, and the other methods have spin only where it found one. In a bond or a structure the slab's atoms are marked (s) and the layer's (l), and z is from the slab's highest atom under the layer alone. Atoms count as bonded within 1.22 times the sum of their covalent radii plus 0.1 Å, and hollows of different stacking aren't told apart. Wavenumbers are with the slab held still, so by the reduced mass the stretch of a bond to one of its atoms is too low, by up to about half where that atom is much the lighter. The layer is held still too, so the stretch of a heavy atom's bond to one of its light atoms can be several times too low. The layer's copies are spectators, and whatever the equation names is added to them. Every structure has that same count, which stay whole on the slab but are arranged anew, and its energy is taken against the layer alone, as its own search arranged it, which needn't be the lowest way. What is added can squeeze the spectators into the rest of a small cell, which can cost more than on a wide face at this coverage. Only a metal atom that is added, bare or in a complex, may bond to spectators, and not if one of its ligands is their like. Any other bond to one counts as another species, and so as another step. Whether such a layer would form, or last at a process's temperature, isn't tested here. Each reactant and product is at its lowest found, in a cell of its own with the whole layer. But NiCp(NO)* was sought by landing the free molecule, so a lower form may lie behind a barrier. A path may pass through such a form, and the values still count from the given one.", "the_layer_alone_in_rev-vdW-DF2": {"copies_by_their_bonds": {"H to 1 Al and 2 Ni": 6, "H to 1 Al and 1 Ni": 4}}, "search": "The learned potential PET-MAD began 64 scans, tried tops in 96 further arrangements of the spectators, and refined the lowest. DFT tried 4 of its lowest paths, and a lower one may exist. Moves between sites, of the spectators too, are taken to be faster than the step.", "known_errors": ["Against 15 barriers of small molecules on Ru, Rh, Ir and NiAl, derived from measurements (three are those of functionals that match molecular beams, one of them RPBE), the mean absolute error was 0.41 eV (46% of the mean size) in rev-vdW-DF2, 0.50 (55%) in r²SCAN+rVV10, 0.35 (39%) in optB88-vdW and 0.16 (18%) in RPBE. On average rev-vdW-DF2 put the 7 from the gas 0.56 eV (77%) too low, the 5 splittings on the surface 0.29 eV (31%) too low and the 3 recombinations 0.28 eV (22%) too high. In rev-vdW-DF2, 29 differences between them of over 0.2 eV (0.87 on average) were 58% off, and 86% had the right sign. So rev-vdW-DF2 missed our pass mark (0.2 eV and 25%, with differences under 50% off and 85% right in sign). RPBE met it. Trends between faces are barely tested. No measured case had a halogen, a precursor or a large ligand, or was on Mo or a silicide.", "In all 26 whole reactions that were checked against tabulated enthalpies (of metal halides, carbonyls and RuO₄), all four methods put the way from the gaseous precursor to the film too far uphill, by a mean 1.6 to 1.9 eV a molecule (47% to 57% of the mean size). Their spread doesn't show this error, and how it's shared among the steps is unknown.", "That check is of clean faces. Among spectators only two values were checked, water's binding among O on Ru and CO's barrier to burning among O on Rh (with 0.44 of a layer, against the measured 0.5), and the mean absolute error was 0.18 eV (20% of the mean size) in rev-vdW-DF2, 0.33 (37%) in r²SCAN+rVV10, 0.18 (21%) in optB88-vdW and 0.27 (30%) in RPBE. These are too few for a pass.", "A lower arrangement may exist. A fragment that is no step's reactant has seldom had such a start.", "Of 161 random states and tops on covered faces, a search twice as long from another seed found one lower by over 0.1 eV for 29 (18%), by 1.12 eV at most, and only a higher one for 25. It found one for 1 of the 2 that had none.", "In 14 random cases with no spin in the narrower cells, VASP's r²SCAN+rVV10 gave the saddles' heights over their two ends within 0.008 eV of this program's on average (1.0% of their mean size), and 0.04 eV at worst."], "outcome": "On the lowest proposed path DFT couldn't converge this step's saddle, so the barrier is only an estimate, which may be too high or too low. The top is no stationary point: DFT relaxed it with its reacting coordinates held where PET-MAD's path was highest, and with springs on any other bond within the adsorbate that was about to part. Its distances from the slab were held too, as a first relaxation slid away from that point or was otherwise unsound. ", "top_above_the_reactants_eV": {"clean": {"rev-vdW-DF2": 2.03, "r²SCAN+rVV10": 2.49, "optB88-vdW": 1.85, "RPBE": 1.83}}, "in_rev-vdW-DF2": {"apart": {"NiCp(NO)*": "Ni to 2 Al and 2 Ni; N to 2 Al and 1 Ni; O to 1 Al", "H*": "H to 2 Al and 1 Ni"}, "at_the_top": {"bonds_to_the_slab_Å": {"Ni1–Ni(s)": [2.3, 2.5], "Ni1–Al(s)": [2.39, 2.66], "N12–Ni(s)": [1.88], "O13–Al(s)": [1.94, 1.95]}, "own_bonds_Å": {"C2–C4": 1.46, "C4–C6": 1.36, "C6–C8": 1.5, "C2–C10": 1.35, "C8–C10": 1.5, "Ni1–N12": 1.73, "N12–O13": 1.48}, "bader_charge_e": -1.63, "bader_charges_e": {"Ni1": -0.14, "C2": -0.04, "C4": -0.05, "C6": -0.06, "C8": 0.02, "C10": -0.06, "N12": -0.42, "O13": -1.07}, "work_function_eV": {"the_layer_alone": 4.58, "with_it": 4.52}, "wavenumbers_cm-1": "178i 80i 8 23 34 51 117 140 162 182 228 309 352 443 491 550 649 680 684 792 796 848 912 912 919 926 999 1031 1075 1095 1190 1277 1309 1363 1483 1568 2916 3102 3112 3126 3134 3318", "to_the_nearest_spectators_Å": ["H14–H(l) 2.12", "N12–H(l) 2.39", "O13–H(l) 2.85"], "structure_Å": "Ni1 0.00 0.00 1.59; C2 -0.97 2.66 4.62; H3 -2.05 2.68 4.79; C4 -0.10 1.52 4.89; H5 -0.43 0.57 5.31; C6 1.18 1.84 4.56; H7 2.06 1.21 4.65; C8 1.20 3.25 4.04; H9 1.84 3.90 4.67; C10 -0.24 3.68 4.11; H11 -0.60 4.66 3.79; N12 -0.37 -1.68 1.76; O13 0.68 -2.66 1.40; H14 1.61 3.32 3.06; Al(s) 1.59 -1.53 0.11; Al(s) -1.51 0.87 -0.05; Ni(s) -1.29 -1.57 0.12; Ni(s) 1.12 0.96 -0.18; Al(s) 0.04 -3.87 0.01; H(l) 1.49 3.92 1.02; H(l) -2.35 -2.69 0.86; H(l) 1.89 -5.16 0.79"}}, "doubts": ["Some of these results are doubtful; see the notes after them."], "notes_on_the_results": {"doubts": ["On the clean face, the new bond has already formed in the minimum before the top. DFT didn't follow the way there, so the barrier may be too low."]}, "run_times": ["a search for a fragment's layers with the learned potential PET-MAD (86 atoms): 990 s on 16 vCPUs (AMD EPYC).", "anneals by molecular dynamics, and relaxations with a learned potential, and not DFT (74 atoms): 138 s on one shared H100.", "relaxations with a learned potential, and not DFT (74 atoms): 2 s on one shared H100.", "rev-vdW-DF2 relaxation of a slab in our DFT code, 5 runs (74 atoms): 25 to 45 s each on 16 vCPUs (AMD EPYC).", "rev-vdW-DF2 single point on a slab in our DFT code, with a search for lower electronic states, 4 runs (74 to 88 atoms): 16 to 464 s each on 16 vCPUs (AMD EPYC, Intel Xeon).", "a search for a fragment's poses with the learned potential PET-MAD (77 atoms): 997 s on 16 vCPUs (AMD EPYC).", "a search for a step's saddles with the learned potential PET-MAD, 2 runs (78 to 88 atoms): 3,563 to 3,999 s each on 16 vCPUs (AMD EPYC).", "a search for a fragment's poses among spectators with the learned potential PET-MAD (87 atoms): 816 s on 16 vCPUs (AMD EPYC).", "rev-vdW-DF2 search for a saddle and its ends in our DFT code, with the learned potential PET-MAD choosing the steps (88 atoms): 2,735 s on 16 vCPUs (Intel Xeon).", "r²SCAN+rVV10 single point on a slab in our DFT code, with a search for lower electronic states, 2 runs (74 to 88 atoms): 84 to 459 s each on 16 vCPUs (AMD EPYC).", "optB88-vdW single point on a slab in our DFT code, with a search for lower electronic states, 2 runs (74 to 88 atoms): 44 to 90 s each on 16 vCPUs (AMD EPYC, Intel Xeon).", "RPBE single point on a slab in our DFT code, with a search for lower electronic states, 2 runs (74 to 88 atoms): 31 to 57 s each on 16 vCPUs (Intel Xeon).", "rev-vdW-DF2 relaxation of a held top in our DFT code, with the learned potential PET-MAD choosing the steps (88 atoms): 81 s on 16 vCPUs (AMD EPYC).", "rev-vdW-DF2 force constants of an adsorbate by finite differences in our DFT code, 3 runs (88 atoms): 381 to 754 s each on 16 vCPUs (AMD EPYC, Intel Xeon)."]}